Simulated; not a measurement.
{"step": "Cu(hfac)(vtms)* → Cu(hfac)* + vtms*", "covered_by": "C2H5*, 10 in the cell, or 5.5 a nm²", "abbreviations": {"vtms": "vinyltrimethylsilane, SiC5H12", "hfac": "hexafluoroacetylacetonate, C5HO2F6"}, "face": "θ-CuAl₂(001)", "about": "Part of a network of reactions for the thermal atomic layer deposition of CuAl2 on itself. The slab was cut from the crystal at rev-vdW-DF2's lattice (a = 6.044, c = 4.870 Å), and is 7.1 Å thick, with its lowest 55% of atoms held and Al outermost. In rev-vdW-DF2 it had the lowest surface energy of 29 endings of 9 low-index faces that aren't polar, each in its smallest cell, at chemical potentials midway between those of the film's equilibria with its two neighbouring solids. In rev-vdW-DF2's tests of this slab with Cl, CO and an adatom, a finer k-mesh than the energies' moved an energy of adsorption by up to 0.07 eV (5.8%), a wider cell (where the site was the same) by 0.02 eV (1.8%), and more held layers by 0.10 eV (8.0%), where the percentages are of those energies' mean size. The film is taken to be this form of the crystal, though it may grow in another, or be amorphous.", "method": "Plane-wave PAW DFT in our DFT code. rev-vdW-DF2 made the structures and vibrations, from starts that learned potentials proposed, and r²SCAN+rVV10, optB88-vdW and RPBE are single points on those structures. optB88-vdW is close kin to rev-vdW-DF2, so their agreement shows little. RPBE has no dispersion, so it binds large fragments too weakly, to the slab and to each other. A star marks what is adsorbed. Energies are electronic, with no zero-point energy unless they say so. PET-MAD ran with D3 dispersion. The slab is Al80Cu30, with its lowest 60 atoms held, in a cell of 1.83 nm² by 30 Å, with a dipole correction. Its k-mesh is 2×2 shifted for structures and 3×3 for energies, which are extrapolated from a Gaussian smearing of 0.2 eV. Each energy had a search for lower electronic states. rev-vdW-DF2's also tested for a magnet, and the other methods have spin only where it found one. In a bond or a structure the slab's atoms are marked (s) and the layer's (l), and z is from the slab's highest atom under the layer alone. Atoms count as bonded within 1.22 times the sum of their covalent radii plus 0.1 Å, and hollows of different stacking aren't told apart. Wavenumbers are with the slab held still, so by the reduced mass the stretch of a bond to one of its atoms is too low, by up to about half where that atom is much the lighter. The layer is held still too, so the stretch of a heavy atom's bond to one of its light atoms can be several times too low. The layer's copies are spectators, and whatever the equation names is added to them. Every structure has that same count, which stay whole on the slab but are arranged anew, and its energy is taken against the layer alone, as its own search arranged it, which needn't be the lowest way. What is added can squeeze the spectators into the rest of a small cell, which can cost more than on a wide face at this coverage. Only a metal atom that is added, bare or in a complex, may bond to spectators, and not if one of its ligands is their like. Any other bond to one counts as another species, and so as another step. Whether such a layer would form, or last at a process's temperature, isn't tested here. Each reactant and product is at its lowest found, in a cell of its own with the whole layer. But Cu(hfac)(vtms)* was sought by landing the free molecule, so a lower form may lie behind a barrier. A path may pass through such a form, and the values still count from the given one.", "the_layer_alone_in_rev-vdW-DF2": {"copies_by_their_bonds": {"C to 1 Al": 10}, "it_rebuilds_the_face": "It moves atoms of the slab by up to about 1.0 Å."}, "search": "The learned potential PET-MAD began 32 scans, tried tops in 112 further arrangements of the spectators, and refined the lowest. DFT tried 2 of its lowest paths, and a lower one may exist. Moves between sites, of the spectators too, are taken to be faster than the step.", "known_errors": ["Against 15 barriers of small molecules on Ru, Rh, Ir and NiAl, derived from measurements (three are those of functionals that match molecular beams, one of them RPBE), the mean absolute error was 0.41 eV (46% of the mean size) in rev-vdW-DF2, 0.50 (55%) in r²SCAN+rVV10, 0.35 (39%) in optB88-vdW and 0.16 (18%) in RPBE. On average rev-vdW-DF2 put the 7 from the gas 0.56 eV (77%) too low, the 5 splittings on the surface 0.29 eV (31%) too low and the 3 recombinations 0.28 eV (22%) too high. In rev-vdW-DF2, 29 differences between them of over 0.2 eV (0.87 on average) were 58% off, and 86% had the right sign. So rev-vdW-DF2 missed our pass mark (0.2 eV and 25%, with differences under 50% off and 85% right in sign). RPBE met it. Trends between faces are barely tested. No measured case had a halogen, a precursor or a large ligand, or was on Mo or a silicide.", "In all 26 whole reactions that were checked against tabulated enthalpies (of metal halides, carbonyls and RuO₄), all four methods put the way from the gaseous precursor to the film too far uphill, by a mean 1.6 to 1.9 eV a molecule (47% to 57% of the mean size). Their spread doesn't show this error, and how it's shared among the steps is unknown.", "That check is of clean faces. Among spectators only two values were checked, water's binding among O on Ru and CO's barrier to burning among O on Rh (with 0.44 of a layer, against the measured 0.5), and the mean absolute error was 0.18 eV (20% of the mean size) in rev-vdW-DF2, 0.33 (37%) in r²SCAN+rVV10, 0.18 (21%) in optB88-vdW and 0.27 (30%) in RPBE. These are too few for a pass.", "A lower arrangement may exist. A fragment that is no step's reactant has seldom had such a start.", "Of 161 random states and tops on covered faces, a search twice as long from another seed found one lower by over 0.1 eV for 29 (18%), by 1.12 eV at most, and only a higher one for 25. It found one for 1 of the 2 that had none.", "In 14 random cases with no spin in the narrower cells, VASP's r²SCAN+rVV10 gave the saddles' heights over their two ends within 0.008 eV of this program's on average (1.0% of their mean size), and 0.04 eV at worst."], "outcome": "In DFT a rough band between a minimum of the reactants and one of the products showed no saddle above both, so the top is the highest minimum on it.", "top_above_the_reactants_eV": {"covered": {"rev-vdW-DF2": 1.22, "r²SCAN+rVV10": 1.29, "optB88-vdW": 1.22, "RPBE": 1.38, "range": "0.16 eV, 13% of their mean size (0.07 eV without RPBE)"}}, "top_above_the_free_molecule_eV": {"covered": {"rev-vdW-DF2": 0.38, "r²SCAN+rVV10": 0.38, "optB88-vdW": 0.0, "RPBE": 1.81, "range": "1.81 eV, 282% of their mean size (0.38 eV without RPBE)", "signs": "too near zero to tell"}}, "rates": {"about": "By transition-state theory, at kT/h over the highest in free energy of the top and the two sides, with no tunnelling, diffusion or count of equivalent paths. Where two fragments meet, a constant is per site, and is to be multiplied by both coverages. The adsorbate's atoms vibrate harmonically on a rigid slab, with imaginary modes and those under 50 cm⁻¹ raised to that, which understates the entropy of what is loosely bound. They leave out the layer's own vibrations and the entropy of its arrangements. The products apart have no energy here, so no rise to them is counted.", "°C": [200, 300, 400], "forward": {"rev-vdW-DF2_zero_point_change_to_the_top_eV": -0.04, "rev-vdW-DF2_prefactor_over_the_top_at_300_°C_per_s": "2.0e+14", "log10_rate_constant_per_s": {"rev-vdW-DF2": [1.6, 3.9, 5.6], "r²SCAN+rVV10": [0.9, 3.4, 5.1], "optB88-vdW": [1.6, 4.0, 5.6], "RPBE": [-0.1, 2.5, 4.4], "range": [1.7, 1.5, 1.2], "range_without_RPBE": [0.7, 0.6, 0.5]}}, "from_the_gas": {"about": "Of an ideal gas that is trapped at every collision, and then either leaves or takes this step, on 15 sites a nm². It assumes a free way to where the path begins, which may be a ready hole in the layer, so the real chance may be orders of magnitude lower.", "collisions_per_site_and_s_at_10_Pa": [4200.0, 3800.0, 3500.0], "log10_chance_per_collision_if_the_way_in_is_free": {"rev-vdW-DF2": [-8.6, -7.6, -6.9], "r²SCAN+rVV10": [-8.6, -7.6, -6.9], "optB88-vdW": [-4.5, -4.2, -4.0], "RPBE": [-23.8, -20.2, -17.6], "range": [19.3, 16.0, 13.6], "range_without_RPBE": [4.1, 3.4, 2.9]}}}, "in_rev-vdW-DF2": {"apart": {"Cu(hfac)(vtms)*": "it lies clear of the slab"}, "along_the_path": {"before": {"eV_against_the_top_on_the_structures_mesh": -1.18, "parting_Cu1–C5_Å": 1.99, "bonded": "it lies clear of the slab"}, "top": {"eV_against_the_top_on_the_structures_mesh": 0.0, "parting_Cu1–C5_Å": 3.49, "bonded": "it lies clear of the slab; Cu to a spectator's C"}, "after": {"eV_against_the_top_on_the_structures_mesh": 0.0, "parting_Cu1–C5_Å": 3.49, "bonded": "it lies clear of the slab; Cu to a spectator's C"}}, "at_the_top": {"bonds_to_the_slab_Å": "none, and the nearest contact is 3.94 Å", "own_bonds_Å": {"C2–C5": 1.34, "C5–Si7": 1.88, "Si7–C8": 1.88, "Si7–C12": 1.88, "Si7–C16": 1.89, "Cu1–O20": 2.06, "O20–C21": 1.26, "C21–C22": 1.41, "C22–C24": 1.4, "Cu1–O25": 1.9, "C24–O25": 1.27, "C24–C26": 1.54, "C26–F27": 1.36, "C26–F28": 1.35, "C26–F29": 1.35, "C21–C30": 1.55, "C30–F31": 1.36, "C30–F32": 1.35, "C30–F33": 1.35}, "bader_charge_e": -0.09, "bader_charges_e": {"Cu1": 0.69, "C2": -0.06, "C5": -0.69, "Si7": 2.8, "C8": -0.7, "C12": -0.71, "C16": -0.69, "O20": -1.12, "C21": 0.86, "C22": -0.04, "C24": 0.82, "O25": -1.1, "C26": 1.74, "F27": -0.62, "F28": -0.63, "F29": -0.62, "C30": 1.73, "F31": -0.62, "F32": -0.63, "F33": -0.63}, "work_function_eV": {"the_layer_alone": 4.19, "with_it": 4.71}, "wavenumbers_cm-1": "15 19 21 25 28 33 38 41 49 53 62 69 72 74 88 99 107 115 141 151 166 169 173 175 187 199 213 223 226 240 253 255 301 337 350 370 446 488 500 502 503 556 568 574 649 654 664 676 681 704 712 747 749 750 783 803 832 836 848 925 944 987 1009 1059 1070 1074 1115 1128 1137 1207 1231 1235 1244 1250 1275 1398 1400 1403 1406 1412 1415 1424 1470 1521 1590 1596 2933 2938 2943 2980 3002 3007 3009 3014 3014 3018 3022 3086 3146", "to_the_nearest_spectators_Å": ["Cu1–C(l) 2.13", "H9–H(l) 2.21", "H19–H(l) 2.26"]}}, "notes": ["Cu(hfac)(vtms)* is bound differently on the clean face (Cu to 3 Al; O to 1 Al (×2); C to 1 Al), so the two faces' values are of unlike states.", "The clean face's top is no saddle.", "The two faces' tops are bound in unlike ways, so their difference includes a change of path.", "In RPBE the reactant lies above the free molecule at this structure, so barriers and rates from that state mean little there."], "doubts": ["Some of these results are doubtful; see the notes after them."], "notes_on_the_results": {"doubts": ["Cu(hfac)(vtms)*, with the layer, moves an atom of the slab by about 0.99 Å, so it doesn't simply lie on the face as that was cut.", "On PET-MAD 31 of 112 starts of Cu(hfac)(vtms)* broke up, so it may split where it reaches the slab, as most of those starts put it in a ready hole in the layer. Its state is only the lowest that stayed whole.", "On PET-MAD 40 of 112 starts of Cu(hfac)(vtms)* on the clean face broke up, so it may split as it lands. Its state is only the lowest that stayed whole.", "The top, with the layer, moves an atom of the slab by about 1.01 Å, so it doesn't simply lie on the face as that was cut.", "Another path has a saddle in rev-vdW-DF2, at +0.58 eV from this top."]}, "run_times": ["a search for a fragment's layers with the learned potential PET-MAD (250 atoms): 13,438 s on 16 vCPUs (AMD EPYC).", "anneals by molecular dynamics, and relaxations with a learned potential, and not DFT (180 atoms): 145 s on one shared H100.", "relaxations with a learned potential, and not DFT (180 atoms): 3 s on one shared H100.", "rev-vdW-DF2 relaxation of a slab in our DFT code, 4 runs (180 atoms): 148 to 340 s each on 16 vCPUs (AMD EPYC).", "rev-vdW-DF2 single point on a slab in our DFT code, with a search for lower electronic states, 3 runs (180 atoms): 55 to 432 s each on 16 vCPUs (AMD EPYC).", "a search for a fragment's poses with the learned potential PET-MAD (143 atoms): 3,573 s on 16 vCPUs (AMD EPYC).", "a search for a step's saddles with the learned potential PET-MAD, 2 runs (143 to 213 atoms): 4,253 to 11,126 s each on 16 vCPUs (AMD EPYC, Intel Xeon).", "a search for a fragment's poses among spectators with the learned potential PET-MAD (213 atoms): 6,329 s on 16 vCPUs (AMD EPYC).", "rev-vdW-DF2 search for a saddle and its ends in our DFT code, with the learned potential PET-MAD choosing the steps (213 atoms): 6,729 s on 16 vCPUs (AMD EPYC).", "r²SCAN+rVV10 single point on a slab in our DFT code, with a search for lower electronic states (180 atoms): 367 s on 16 vCPUs (AMD EPYC).", "optB88-vdW single point on a slab in our DFT code, with a search for lower electronic states (180 atoms): 122 s on 16 vCPUs (AMD EPYC).", "RPBE single point on a slab in our DFT code, with a search for lower electronic states (180 atoms): 111 s on 16 vCPUs (AMD EPYC).", "rev-vdW-DF2 single point on a slab in our DFT code, with a search for lower electronic states (213 atoms): 442 s on 32 vCPUs (Intel Xeon).", "r²SCAN+rVV10 single point on a slab in our DFT code, with a search for lower electronic states (213 atoms): 423 s on 32 vCPUs (Intel Xeon).", "optB88-vdW single point on a slab in our DFT code, with a search for lower electronic states (213 atoms): 130 s on 32 vCPUs (Intel Xeon).", "RPBE single point on a slab in our DFT code, with a search for lower electronic states (213 atoms): 134 s on 32 vCPUs (Intel Xeon).", "rev-vdW-DF2 force constants of an adsorbate by finite differences in our DFT code, 6 runs (213 atoms): 916 to 5,670 s each on 16 vCPUs (AMD EPYC, Intel Xeon)."]}